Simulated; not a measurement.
{"formula": "Cs2NaYCl6", "space_group": "Fm-3m", "property": "electric field gradients and quadrupole couplings", "method": {"name": "r²SCAN+rVV10", "program": "dft", "known_error": "In our tests on 74 crystals, 83 quadrupole couplings of various elements lay typically 10% from the measured ones, and within 25% four times in five, though small ones can be far off."}, "notes": ["The gradients are for atoms at rest. Vzz is the tensor's principal value of largest size. A coupling is the size of eQVzz/h, for the isotope's tabulated quadrupole moment Q (Stone, IAEA, INDC(NDS)-0833, 2021).", "The remaining notes are on the crystal's structure and ground state.", "The gap of a halide in r²SCAN+rVV10 is typically 25 to 35% too narrow, by our tests."], "structure": {"cell": {"a": 10.64}, "sites": [["Cs", "8c", 0.25, 0.25, 0.25], ["Na", "4a", 0, 0, 0], ["Y", "4b", 0.5, 0.5, 0.5], ["Cl", "24e", 0.254, 0, 0]], "relaxed_in": "r²SCAN+rVV10", "starting_structure": "a measured one from the Crystallography Open Database"}, "values": {"sites": {"Cs": {"Vzz_1e21_V_per_m2": 0.0}, "Na": {"Vzz_1e21_V_per_m2": 0.0}, "Y": {"Vzz_1e21_V_per_m2": 0.0}, "Cl": {"Vzz_1e21_V_per_m2": 3.24, "asymmetry": 0.0, "Vzz_axis": "along ⟨100⟩ (along its bonds to Na and Y)", "isotope": "35Cl", "quadrupole_coupling_size_MHz": 6.39, "highest_NQR_line_MHz": 3.2}}}, "ground_state": {"method": "r²SCAN+rVV10", "program": "dft", "energy_above_hull_meV_per_atom": 0, "magnetic_order": "none"}, "notes_on_the_results": {"notes": ["Among the atoms of Cl, Vzz lies along 3 different directions.", "By Löwdin's projections, Cl's p orbital along the axis of Vzz holds 1.81 electrons, and the two across it 1.86 each on average. These counts move charge from anions to cations, so they compare only between sites with like neighbours, and to about 0.03 electron. In our tests an imbalance of under 0.2 electron followed the gradient poorly."]}, "run_times": {"this_property": ["r²SCAN+rVV10 single point with electric field gradients (10 atoms, 5×5×5 k-mesh): 9 s on 4 vCPUs (AMD EPYC).", "r²SCAN+rVV10 single point (10 atoms, 5×5×5 k-mesh): 8 s on 4 vCPUs (AMD EPYC).", "Together these used 68 vCPU-seconds."]}}